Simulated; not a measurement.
{"formula": "CuInS2", "space_group": "R3m", "property": "Seebeck coefficient against doping and temperature", "of": {"carriers": "holes"}, "method": {"name": "Boltzmann equation at a constant relaxation time, on r²SCAN's bands with spin–orbit coupling", "program": "The DFT code and BoltzTraP2 26.3.1", "known_error": "In our tests on six undoped semimetals at 300 K, it had the wrong sign in four, and missed the measured coefficients by 9 to 177 μV/K. In later tests with the DFT code on ScAs and WSi₂, whose bands overlap by over 1 eV, it had the right signs, and missed their small coefficients by up to 7 μV/K. In our tests on 18 doped crystals with gaps under 1 eV in r²SCAN, it missed 76 measured coefficients by 24 μV/K in the median, and nine in ten by under 100."}, "notes": ["BoltzTraP2 interpolated the bands from 297 k-points that symmetry leaves distinct, and misses further points near the edges by about 1 meV.", "Each mass is that of one parabolic band with as many holes and the same conductivity or Seebeck coefficient. Those are of the holes alone, and count the undoped crystal's own among them.", "The values without an axis are for grains of all orientations side by side.", "While one sign of carrier conducts, the coefficient depends on how the relaxation time changes with energy, and not on its length. The second set of values has scattering in proportion to the density of states, which in doped crystals missed measurements by more, nearly always falling short, and sometimes had the wrong sign. Among undoped semimetals it had the measured sign in CoSi, NbP, NbAs, TaAs and ScAs, but on r²SCAN's bands not in Fe₂VAl.", "Doping only moves the Fermi level in the static crystal's bands, which is crude at 10²¹ per cm³. Phonon drag and polarons are left out, and whether the crystal can be so doped or so heated isn't calculated.", "The remaining notes are on the crystal's structure and ground state.", "r²SCAN puts Cu's and Ag's filled d levels too high, so such a compound's gap is typically 0.6 to 1.1 eV too narrow, and can close."], "caution": "Some of these results are doubtful; see the notes after them.", "structure": {"cell": {"a": 3.919, "c": 19.175}, "sites": [["Cu", "3a", 0, 0, 0], ["In", "3a", 0, 0, 0.4809], ["S", "3a", 0, 0, 0.3557], ["S", "3a", 0, 0, 0.8745]], "relaxed_in": "r²SCAN", "starting_structure": "a calculated one from the Alexandria database"}, "values": {"net_doping_per_cm3": [1e+18, 1e+19, 1e+20, 1e+21], "seebeck_coefficient_microvolt_per_K": {"300 K": [-31, -25, 32, 55], "600 K": [-17, -14, 18, 90], "900 K": [-13, -11, 11, 100]}, "seebeck_coefficient_with_scattering_by_density_of_states_microvolt_per_K": {"300 K": [-124, -121, -72, 48], "600 K": [-118, -118, -109, 56], "900 K": [-98, -98, -97, 22]}, "seebeck_coefficient_by_axis_microvolt_per_K": {"a": {"300 K": [-7, -1, 55, 55], "600 K": [13, 16, 48, 92], "900 K": [18, 21, 44, 107]}, "c": {"300 K": [-130, -129, -112, 61], "600 K": [-126, -127, -125, 63], "900 K": [-121, -121, -121, 12]}}, "conductivity_over_relaxation_time_1e18_per_ohm_m_s": {"300 K": [6.1, 6.0, 6.0, 27], "600 K": [11, 11, 11, 27], "900 K": [17, 16, 16, 29]}, "conductivity_over_relaxation_time_by_axis_1e18_per_ohm_m_s": {"a": {"300 K": [7.3, 7.3, 7.8, 38], "600 K": [13, 13, 14, 38], "900 K": [19, 19, 20, 40]}, "c": {"300 K": [3.6, 3.5, 2.5, 4.4], "600 K": [7.4, 7.2, 5.9, 4.9], "900 K": [11, 11, 9.5, 6.2]}}, "undoped_seebeck_coefficient_microvolt_per_K": {"300 K": -32, "600 K": -18, "900 K": -13}, "undoped_seebeck_coefficient_with_scattering_by_density_of_states_microvolt_per_K": {"300 K": -124, "600 K": -118, "900 K": -98}, "undoped_seebeck_coefficient_by_axis_microvolt_per_K": {"a": {"300 K": -7, "600 K": 12, "900 K": 18}, "c": {"300 K": -130, "600 K": -126, "900 K": -121}}, "undoped_conductivity_over_relaxation_time_1e18_per_ohm_m_s": {"300 K": 6.1, "600 K": 11, "900 K": 17}, "undoped_conductivity_over_relaxation_time_by_axis_1e18_per_ohm_m_s": {"a": {"300 K": 7.4, "600 K": 13, "900 K": 19}, "c": {"300 K": 3.7, "600 K": 7.4, "900 K": 11}}, "undoped_carriers_of_each_sign_per_cm3": {"300 K": 7.4e+19, "600 K": 1.4e+20, "900 K": 2.1e+20}, "fermi_level_below_the_valence_band_top_eV": {"300 K": [0.03, 0.03, 0.05, 0.19], "600 K": [0.01, 0.01, 0.03, 0.18], "900 K": [-0.01, -0.01, 0.01, 0.17]}, "conductivity_mass_in_electron_masses": {"300 K": [0.96, 0.96, 1.0, 1.1], "600 K": [1.0, 1.0, 1.0, 1.1], "900 K": [1.1, 1.1, 1.1, 1.1]}, "seebeck_mass_in_electron_masses": {"300 K": [1.9, 1.9, 2.0, 1.9], "600 K": [2.0, 2.0, 2.0, 1.8], "900 K": [1.8, 1.8, 1.8, 1.7]}, "highest_power_factor_over_relaxation_time_1e10_W_per_m_K2_s": {"300 K": 10, "600 K": 22, "900 K": 29}, "doping_at_that_power_factor_per_cm3": {"300 K": 6e+20, "600 K": 1e+21, "900 K": 1e+21}, "seebeck_coefficient_at_that_power_factor_microvolt_per_K": {"300 K": 83, "600 K": 90, "900 K": 100}, "with_a_coefficient_of_at_least_100_microvolt_per_K": {"highest_power_factor_over_relaxation_time_1e10_W_per_m_K2_s": {"600 K": 20}, "doping_at_that_power_factor_per_cm3": {"600 K": 7e+20}, "seebeck_coefficient_at_that_power_factor_microvolt_per_K": {"600 K": 100}}, "overlap_of_these_bands_eV": 0.04}, "ground_state": {"method": "r²SCAN", "program": "dft", "energy_above_hull_meV_per_atom": 73, "magnetic_order": "none"}, "notes_on_the_results": {"notes": ["The undoped crystal's own electrons and holes change the coefficient by 10 μV/K or more up to 10²⁰ per cm³ at 300 K, up to 10²⁰ at 600 K and up to 10²¹ at 900 K, and the second set's often at heavier doping and lower temperature too. Those values, of which some even have their sign reversed, hang on the overlap, and on giving electrons and holes the same relaxation time. r²SCAN can close a real gap. HSE06 gives these bands a gap of 0.02 eV.", "The bands have an overlap of 0.04 eV, against an overlap of 0.07 eV without spin–orbit coupling. A narrow gap or an overlap can change much with the method, and these results with it.", "Within 0.3 eV of their top, the valence bands have maxima at a point near k = (0, 0, 0.69) (2 valleys) and at Γ (one valley, 0.04 eV lower). Here k is in the reciprocal axes of the conventional cell. Valleys with a barrier of under 15 meV between them count as one.", "If the real crystal has a gap, even HSE06 may leave it too narrow or closed, since the structure was relaxed without one, which can move the bonds that set it.", "The undoped values hang on the overlap, and the coefficient above all on the assumption that electrons and holes have the same relaxation time.", "The highest power factor is sought among the dopings of 10¹⁷ to 10²¹ per cm³ that give the coefficient the carriers' own sign, and leave the Fermi level within 0.5 eV of the overlap. At 600 and 900 K it is still rising at one of those limits. At 300 and 600 K its coefficient is under 100 μV/K in size, so the carriers' own conduction of heat would leave a poor thermoelectric.", "The remaining notes are on the crystal's structure and ground state.", "The crystal lies 73 meV per atom above another structure of this formula, a measured one (COD 9009929) in space group I-42d."]}, "run_times": {"this_property": ["r²SCAN+SOC single point with band energies, 4 runs (4 atoms, 784 k-points): from 6 s (bands at 52 k-points) to 21 s (bands at 109 k-points) on 16 vCPUs, summing to 52 s.", "BoltzTraP2, band interpolation and Boltzmann transport (4 atoms, 8 bands, 297 irreducible k-points): 26 s on 4 vCPUs (AMD EPYC).", "BoltzTraP2, band interpolation and search for valleys (4 atoms, 8 bands, 297 irreducible k-points): 28 s on 4 vCPUs (AMD EPYC).", "Together these used 17 vCPU-minutes."]}}